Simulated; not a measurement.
{"material": "amorphous SiO₂/largely crystalline HfO₂ with an oxide layer of 50% Sr and 50% Zr, at 10.9×10¹⁴ cations/cm²", "family": "thinner and thicker dipole layers between amorphous silica and largely crystalline hafnia", "design": {"dopant": "Zr", "codopant": "Sr", "share": 50, "cations": 12}, "added_cations_1e14_per_cm2": {"Sr": 5.44, "Zr": 5.44}, "method": "Learned potentials made this structure. NEP89 quenched the two films, and PET-MAD relaxed them, and then, with every mass set to 25 u, melted the middle of the stack at 5000 K, held it at 3200 K for 4.5 ps, cooled it to 1400 K in 9 ps and then to 100 K, and relaxed it. r²SCAN at 500 eV (PAW, Γ point, dipole correction) then relaxed it for up to 12 steps, towards 0.12 eV/Å. Atoms tagged 0 stayed where the potentials put them, and those tagged 2 moved as one body. The undoped stacks' and crystalline oxides' values were calculated beforehand in the DFT code, with the same PAW files. A threshold shift is the vacuum step of a blank, which is the same stack with a layer of HfO₂, less this stack's. The blank's layer has as many cations as this one. What HSE06 adds to the blank is taken from a blank with eight. No cell was tested for whether bonds still join the silica to the hafnia.", "check_against_measurements": "At this dose the method failed its check. With La, Al and Y, mean shifts from the blank were 0.37 V off, where predicting no shift gives 0.29, though the three came out in the measured order. From the stack with no layer, which wasn't the check's zero, they were 0.20 V off. The measured values were interpolated or scaled from other doses, and the other elements and quantities are unchecked at this one. Measured with Sr alone, in other stacks: the most negative of five caps of unknown dose (Kirsch et al., Applied Physics Letters, 2008), whose shifts were 0.25 to 0.6 V in size (Sivasubramani et al., VLSI Symposium 2007). No measured shift was compared for Zr.", "limits": "There is no silicon channel, gate metal or fixed charge, and the layer was put at the interface by hand. The potentials have no explicit long-range electrostatics. PET-MAD's energies favour large dipoles more than r²SCAN's do, so it probably exaggerates differences between layers. The slab's free faces can set its gap. The melt's height is fixed by an assumed volume for each oxide, which the added thickness mostly repeats.", "note": "This is one small glass. Its step scatters from glass to glass by 0.6 to 1.2 V, depending on the layer, so only the mean of many is a prediction. A state's shares are as the DFT code divides it among the atoms, and another division would give other shares.", "zero_of_the_shifts": "The blank only adds HfO₂ to HfO₂, which should shift nothing, yet its vacuum step lies 0.41 ± 0.05 V from that of the stack with no layer, for an unknown cause. So the zero of these shifts is unsure by about that much, and those from the blank were mostly more negative than the measured ones.", "threshold_shift_of_all_cells_V": {"mean": -0.906, "standard_error": 0.074, "cells": 127, "mean_from_the_stack_with_no_layer": -0.501}, "r2SCAN": {"vacuum_step_hafnia_less_silica_eV": -0.431, "slab_gap_eV": 4.24, "highest_filled_state_shares": {"Si": 0.0, "O": 0.94, "Hf": 0.05, "Sr": 0.0, "Zr": 0.01}, "lowest_empty_state_shares": {"Si": 0.08, "O": 0.58, "Hf": 0.03, "Sr": 0.07, "Zr": 0.25}, "threshold_shift_V": -1.226, "largest_force_left_eV_per_angstrom": 0.081, "dopants": {"Sr": {"effective_coordination_number": 5.52, "oxygen_bond_angstrom": 2.552, "share_of_its_oxygens_on_Si": 0.5, "share_of_its_oxygens_on_Hf": 0.4}, "Zr": {"effective_coordination_number": 5.62, "oxygen_bond_angstrom": 2.093, "share_of_its_oxygens_on_Si": 0.21, "share_of_its_oxygens_on_Hf": 0.64}}, "Si_O_Si_bridges": 43, "oxygens_on_one_Si": 11, "O_O_bonds": 0}, "structure_from_the_learned_potentials": {"cell_angstrom": [10.5, 10.5, 30.0], "elements": "Si O Si Si Si O O O O Si O O Si O O O O O Si O O Si O O Si Si O Si O Si O O O O Si O O Si O Si O O O Si Si O Si Si Si O Si O O O Si O O O O O O O O Si O O O O O Si O O Hf O Hf O O O O O O Hf O O O Hf Hf O Hf O O Hf Hf Hf O O Hf O Hf O O Hf Hf Hf O Hf O O O Hf O O Hf Hf Hf O O O O O O Hf O O Hf O O O O O O O O O O Hf O O Hf Hf O O O O O O O Sr O O Sr Zr O O Sr O O O Sr Zr O O O Zr O Zr O O Sr Zr O Sr O Zr", "tags": "000010011100010000011100110110011101101110000110110000111001101111001000221212122212212122222111211121122122221122122121122111222221111112111111111111111111111111111111111111", "positions_angstrom": [[8.664, 9.329, 6.116], [10.185, 8.838, 6.055], [7.684, 6.596, 5.969], [7.259, 2.282, 8.395], [5.185, 8.882, 11.721], [2.057, 10.131, 6.037], [5.978, 1.662, 7.602], [2.657, 5.459, 11.104], [6.72, 8.432, 12.002], [2.774, 2.356, 8.996], [9.453, 3.037, 5.122], [3.985, 9.291, 7.512], [4.941, 5.082, 6.142], [10.265, 1.343, 10.854], [10.035, 4.465, 7.372], [1.264, 8.725, 8.101], [8.048, 9.364, 7.636], [1.68, 3.224, 8.169], [7.469, 8.053, 8.436], [7.582, 0.52, 15.14], [3.615, 7.269, 9.333], [3.486, 0.039, 16.801], [6.226, 5.941, 5.626], [8.746, 0.332, 5.506], [5.228, 4.37, 9.064], [3.915, 6.403, 10.68], [8.416, 2.32, 7.28], [8.668, 1.206, 11.103], [4.148, 3.198, 9.22], [5.539, 1.998, 6.056], [4.389, 0.881, 5.785], [1.135, 7.398, 10.503], [9.741, 9.036, 10.126], [7.836, 1.524, 9.707], [3.386, 0.126, 6.827], [2.259, 1.988, 10.475], [0.359, 4.999, 9.752], [2.026, 5.938, 5.99], [4.687, 9.82, 12.915], [6.379, 1.19, 15.998], [6.76, 3.752, 9.011], [6.88, 1.986, 5.133], [7.811, 8.13, 5.368], [4.512, 8.522, 8.814], [0.859, 4.606, 8.286], [8.21, 2.323, 12.212], [1.301, 0.831, 11.161], [1.22, 8.806, 6.48], [1.073, 5.859, 10.972], [5.178, 5.371, 10.361], [9.922, 4.499, 5.743], [8.8, 5.603, 5.347], [1.813, 5.718, 7.591], [5.887, 7.891, 8.295], [8.422, 8.628, 11.254], [0.091, 5.412, 12.143], [4.884, 9.388, 10.168], [4.932, 5.23, 7.746], [3.539, 5.602, 5.524], [1.651, 9.97, 10.32], [1.698, 0.636, 12.68], [0.9, 5.006, 5.226], [4.276, 7.453, 11.859], [0.761, 8.771, 9.692], [7.812, 7.691, 9.972], [6.776, 1.826, 17.403], [4.967, 3.49, 5.832], [1.839, 7.519, 5.737], [1.228, 6.883, 14.093], [8.409, 1.913, 5.709], [7.998, 6.759, 7.584], [3.024, 1.074, 8.07], [6.186, 5.39, 23.352], [7.297, 3.64, 23.061], [4.526, 0.137, 20.82], [10.019, 0.138, 22.864], [8.178, 7.159, 19.241], [7.628, 1.891, 24.875], [5.859, 0.164, 19.32], [4.819, 1.888, 24.827], [10.018, 3.633, 22.86], [3.521, 0.138, 24.45], [0.258, 8.71, 17.498], [2.049, 0.137, 23.058], [7.299, 0.142, 23.062], [1.601, 8.723, 19.149], [0.934, 1.887, 23.341], [3.374, 5.385, 21.046], [0.936, 8.888, 23.343], [2.377, 8.889, 24.873], [2.376, 1.89, 24.866], [8.774, 3.638, 24.448], [0.936, 5.386, 23.342], [9.703, 3.622, 20.747], [0.657, 2.006, 21.045], [3.367, 1.76, 20.656], [6.186, 8.892, 23.35], [0.516, 2.179, 17.474], [9.629, 7.092, 20.791], [8.574, 5.291, 20.825], [4.77, 0.14, 22.867], [9.874, 3.861, 17.185], [1.927, 5.396, 19.61], [8.773, 0.14, 24.45], [7.63, 5.389, 24.878], [1.738, 2.049, 19.111], [10.071, 1.889, 24.82], [4.82, 5.389, 24.826], [2.048, 7.138, 23.06], [6.183, 1.891, 23.351], [0.47, 3.971, 19.117], [5.508, 7.75, 19.028], [3.522, 7.137, 24.452], [3.519, 3.638, 24.45], [9.835, 0.169, 20.718], [10.016, 7.137, 22.86], [4.82, 8.887, 24.823], [0.619, 8.777, 21.076], [2.377, 5.388, 24.872], [3.011, 7.111, 19.262], [5.898, 1.919, 21.255], [8.776, 7.138, 24.451], [7.63, 8.894, 24.877], [0.396, 6.906, 19.191], [4.446, 3.592, 20.754], [0.637, 5.377, 21.26], [4.768, 7.138, 22.867], [10.072, 5.386, 24.816], [4.768, 3.638, 22.868], [2.049, 3.64, 23.055], [10.072, 8.883, 24.819], [5.892, 5.579, 20.959], [8.62, 8.959, 20.9], [5.872, 8.86, 21.276], [0.889, 0.143, 19.297], [4.526, 7.247, 20.758], [8.606, 1.889, 21.011], [7.298, 7.141, 23.067], [7.125, 1.842, 19.501], [9.197, 7.439, 17.323], [3.263, 9.134, 17.634], [8.513, 0.266, 19.112], [8.433, 3.436, 18.951], [7.776, 8.83, 17.354], [8.269, 10.246, 11.672], [5.633, 5.612, 17.639], [2.616, 0.108, 15.459], [4.478, 3.504, 17.11], [9.046, 7.622, 12.404], [5.989, 2.485, 14.975], [3.476, 1.743, 13.864], [7.169, 9.023, 19.37], [5.839, 3.524, 19.292], [3.761, 7.109, 15.511], [2.544, 8.888, 13.77], [3.106, 3.937, 14.942], [9.049, 2.812, 15.672], [8.578, 5.453, 17.472], [9.595, 0.323, 16.864], [4.201, 7.04, 17.477], [2.662, 5.581, 17.39], [8.261, 4.806, 13.615], [3.037, 3.703, 19.186], [9.82, 6.326, 13.949], [3.283, 9.127, 20.585], [7.147, 5.237, 19.091], [8.912, 7.481, 15.298], [3.23, 1.296, 17.812], [8.324, 5.146, 11.086], [7.878, 2.93, 14.145], [0.208, 5.147, 15.813], [6.961, 8.819, 14.482], [5.073, 0.19, 16.163], [2.256, 5.6, 15.393]]}, "structure_after_r2SCAN": {"cell_angstrom": [10.5, 10.5, 30.0], "elements": "Si O Si Si Si O O O O Si O O Si O O O O O Si O O Si O O Si Si O Si O Si O O O O Si O O Si O Si O O O Si Si O Si Si Si O Si O O O Si O O O O O O O O Si O O O O O Si O O Hf O Hf O O O O O O Hf O O O Hf Hf O Hf O O Hf Hf Hf O O Hf O Hf O O Hf Hf Hf O Hf O O O Hf O O Hf Hf Hf O O O O O O Hf O O Hf O O O O O O O O O O Hf O O Hf Hf O O O O O O O Sr O O Sr Zr O O Sr O O O Sr Zr O O O Zr O Zr O O Sr Zr O Sr O Zr", "tags": "000010011100010000011100110110011101101110000110110000111001101111001000221212122212212122222111211121122122221122122121122111222221111112111111111111111111111111111111111111", "positions_angstrom": [[8.664, 9.329, 6.116], [10.185, 8.838, 6.055], [7.684, 6.596, 5.969], [7.259, 2.282, 8.395], [5.223, 9.025, 11.642], [2.057, 10.131, 6.037], [5.978, 1.662, 7.602], [2.708, 5.572, 11.136], [6.809, 8.785, 11.874], [2.809, 2.38, 8.966], [9.453, 3.037, 5.122], [3.985, 9.291, 7.512], [4.941, 5.082, 6.142], [10.27, 1.56, 10.537], [10.035, 4.465, 7.372], [1.264, 8.725, 8.101], [8.048, 9.364, 7.636], [1.68, 3.224, 8.169], [7.469, 8.053, 8.436], [7.614, 1.189, 14.805], [3.622, 7.276, 9.335], [3.593, 0.786, 16.434], [6.226, 5.941, 5.626], [8.746, 0.332, 5.506], [5.261, 4.378, 9.055], [4.0, 6.456, 10.688], [8.416, 2.32, 7.28], [8.723, 1.388, 11.012], [4.186, 3.2, 9.2], [5.539, 1.998, 6.056], [4.389, 0.881, 5.785], [1.082, 7.467, 10.438], [9.698, 9.194, 9.956], [7.759, 1.465, 9.677], [3.386, 0.126, 6.827], [2.335, 2.045, 10.466], [0.424, 5.038, 9.758], [2.026, 5.938, 5.99], [4.688, 10.002, 12.768], [6.354, 1.811, 15.622], [6.787, 3.769, 8.973], [6.88, 1.986, 5.133], [7.811, 8.13, 5.368], [4.512, 8.522, 8.814], [0.859, 4.606, 8.286], [8.308, 2.635, 11.978], [1.212, 0.986, 11.06], [1.22, 8.806, 6.48], [1.12, 5.95, 10.968], [5.21, 5.369, 10.351], [9.922, 4.499, 5.743], [8.8, 5.603, 5.347], [1.813, 5.718, 7.591], [5.887, 7.891, 8.295], [8.449, 8.847, 11.158], [0.174, 5.493, 12.152], [4.854, 9.473, 10.092], [4.932, 5.23, 7.746], [3.539, 5.602, 5.524], [1.595, 10.049, 10.362], [1.421, 0.977, 12.623], [0.9, 5.006, 5.226], [4.495, 7.508, 11.796], [0.733, 8.854, 9.666], [7.824, 7.769, 9.957], [6.699, 2.636, 16.941], [4.967, 3.49, 5.832], [1.839, 7.519, 5.737], [1.252, 7.445, 13.68], [8.409, 1.913, 5.709], [7.998, 6.759, 7.584], [3.024, 1.074, 8.07], [6.223, 6.216, 22.848], [7.334, 4.466, 22.558], [4.569, 0.957, 20.322], [10.056, 0.964, 22.36], [8.203, 7.947, 18.785], [7.665, 2.717, 24.372], [5.923, 0.959, 18.84], [4.856, 2.714, 24.324], [10.055, 4.459, 22.356], [3.558, 0.964, 23.947], [0.377, 9.487, 16.955], [2.086, 0.963, 22.555], [7.336, 0.969, 22.558], [1.647, 9.512, 18.662], [0.971, 2.714, 22.837], [3.416, 6.188, 20.56], [0.973, 9.714, 22.84], [2.414, 9.715, 24.37], [2.414, 2.716, 24.363], [8.811, 4.464, 23.945], [0.973, 6.212, 22.838], [9.75, 4.402, 20.272], [0.708, 2.801, 20.562], [3.414, 2.588, 20.235], [6.224, 9.718, 22.846], [0.682, 2.925, 17.004], [9.668, 7.881, 20.307], [8.617, 6.06, 20.316], [4.807, 0.967, 22.364], [9.928, 4.517, 16.801], [1.984, 6.176, 19.121], [8.81, 0.966, 23.947], [7.667, 6.215, 24.374], [1.833, 2.82, 18.685], [10.108, 2.715, 24.316], [4.857, 6.215, 24.323], [2.085, 7.964, 22.556], [6.22, 2.717, 22.847], [0.538, 4.728, 18.659], [5.537, 8.572, 18.524], [3.559, 7.963, 23.948], [3.556, 4.464, 23.947], [9.874, 0.965, 20.216], [10.054, 7.963, 22.356], [4.857, 9.714, 24.32], [0.656, 9.559, 20.574], [2.414, 6.214, 24.369], [3.04, 7.904, 18.807], [5.944, 2.735, 20.752], [8.813, 7.964, 23.948], [7.667, 9.72, 24.374], [0.404, 7.696, 18.666], [4.512, 4.419, 20.266], [0.671, 6.208, 20.756], [4.806, 7.964, 22.363], [10.109, 6.212, 24.313], [4.806, 4.464, 22.365], [2.086, 4.466, 22.552], [10.109, 9.709, 24.316], [5.934, 6.402, 20.456], [8.664, 9.77, 20.397], [5.912, 9.676, 20.771], [0.938, 0.927, 18.811], [4.576, 8.062, 20.266], [8.65, 2.677, 20.536], [7.335, 7.968, 22.564], [7.166, 2.629, 19.023], [9.316, 8.19, 16.93], [3.246, 9.85, 17.14], [8.568, 1.076, 18.592], [8.504, 4.174, 18.452], [7.877, 9.58, 16.879], [8.511, 10.452, 11.717], [5.72, 6.411, 17.131], [2.761, 1.021, 15.093], [4.604, 4.243, 16.637], [9.127, 7.768, 12.152], [5.888, 3.001, 14.522], [3.256, 2.532, 13.34], [7.215, 9.825, 18.878], [5.921, 4.342, 18.814], [3.829, 7.792, 15.07], [2.493, 9.532, 13.717], [3.213, 4.623, 14.494], [9.087, 3.408, 15.358], [8.699, 6.209, 17.041], [9.747, 1.072, 16.363], [4.236, 7.79, 17.028], [2.719, 6.332, 16.953], [8.207, 5.234, 13.353], [3.116, 4.49, 18.702], [9.862, 6.719, 13.758], [3.328, 9.962, 20.055], [7.232, 6.017, 18.595], [9.02, 8.092, 14.94], [3.401, 1.999, 17.498], [8.416, 5.431, 10.946], [7.867, 3.369, 13.853], [0.335, 5.718, 15.427], [6.947, 9.393, 14.381], [5.199, 0.682, 15.89], [2.354, 6.267, 14.953]]}, "run_times": ["melt and quench of 2 cells with the learned potential PET-MAD, 64 runs (174 atoms): 2,868 to 5,263 s each on 4 vCPUs (AMD EPYC, Intel Xeon).", "r²SCAN relaxation, 127 runs (174 atoms): 126 to 1,047 s each on 16 vCPUs (AMD EPYC, Intel Xeon).", "HSE06 single point, 4 runs (174 atoms): 421 to 773 s each on 16 vCPUs (AMD EPYC)."]}